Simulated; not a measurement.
{"formula": "SrAuSn4", "space_group": "Cmcm", "property": "electric field gradients and quadrupole couplings", "method": {"name": "r²SCAN", "program": "dft", "known_error": "These runs use's own PAW data, which differ from the ground state's."}, "notes": ["The gradients are for atoms at rest. Vzz is the tensor's principal value of largest size. A coupling is the size of eQVzz/h, for the isotope's tabulated quadrupole moment Q (Stone, IAEA, INDC(NDS)-0833, 2021). A site's number counts its element's sites in the structure's order.", "Spin–orbit coupling is left out, which can move the gradients at and beside Au and Sn. In our tests it moved some heavy elements' by next to nothing, and Bi's in Bi₂Se₃ by over half.", "The remaining notes are on the crystal's structure and ground state.", "r²SCAN puts grey tin, the reference for Sn, about 0.1 eV per atom too far below white tin, the metal (against the real difference in Mehl et al., arXiv:2010.07168). So a metal's formation energy can be about 0.1 eV too high for each Sn atom, as our fit to measured intermetallics also finds, with a wide scatter. That changes its energy above the hull only where elemental Sn is a competing phase."], "caution": "Some of these results are doubtful; see the notes after them.", "structure": {"cell": {"a": 4.456, "b": 22.189, "c": 6.723}, "sites": [["Sr", "4c", 0, 0.4005, 0.25], ["Au", "4c", 0, 0.6904, 0.25], ["Sn", "4a", 0, 0, 0], ["Sn", "4c", 0, 0.5653, 0.25], ["Sn", "8f", 0, 0.1974, -0.0082]], "relaxed_in": "r²SCAN", "starting_structure": "a calculated one from the Alexandria database"}, "values": {"sites": {"Sr": {"Vzz_1e21_V_per_m2": 1.94, "asymmetry": 0.13, "isotope": "87Sr", "quadrupole_coupling_size_MHz": 14.3, "highest_NQR_line_MHz": 2.39}, "Au": {"Vzz_1e21_V_per_m2": 3.83, "asymmetry": 0.56, "Vzz_axis": "along c", "isotope": "197Au", "quadrupole_coupling_size_MHz": 50.6, "highest_NQR_line_MHz": 26.6}, "Sn1": {"Vzz_1e21_V_per_m2": -16.3, "asymmetry": 0.75}, "Sn2": {"Vzz_1e21_V_per_m2": 14.8, "asymmetry": 0.06}, "Sn3": {"Vzz_1e21_V_per_m2": 8.65, "asymmetry": 0.4}}}, "ground_state": {"method": "r²SCAN", "program": "dft", "energy_above_hull_meV_per_atom": 103, "magnetic_order": "none"}, "notes_on_the_results": {"notes": ["At Au, a coarser mesh of k-points changes the gradient by 7%.", "By Löwdin's projections in the DFT code, Au's d orbitals hold 9.58 electrons, and dxy + dx²−y² − (dxz + dyz)/2 − dz² is −0.01, with z along the axis of Vzz. These counts move charge from anions to cations, so they compare only between sites with like neighbours, and to about 0.03 electron. A positive imbalance makes Vzz more positive, but uneven p orbitals, which aren't counted, often outweigh it.", "The gradient at Au is less sure than the known error says. Those of linear gold(I) were 11 to 38% too small, and those of square-planar gold(III) up to 1.9 mm/s off, most of all where the measured one is near zero.", "At Sr, Sn1, Sn2 and Sn3, a coarser mesh of k-points may change the gradient by up to a quarter, or by 0.04 × 10²¹ V/m² where it is small.", "The remaining notes are on the crystal's structure and ground state.", "The crystal's relaxation moved far from the starting structure."]}, "run_times": {"this_property": ["r²SCAN single point with electric field gradients (12 atoms, 560 k-points): 49 s on 4 vCPUs (Intel Xeon).", "r²SCAN single point with electric field gradients on a coarser k-mesh as a check (12 atoms, 288 k-points): 62 s on 4 vCPUs (Intel Xeon).", "r²SCAN single point (12 atoms, 288 k-points): 15 s on 16 vCPUs (AMD EPYC).", "Together these used 11 vCPU-minutes."]}}